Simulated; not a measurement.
{"formula": "Sb2SiTe4", "space_group": "R-3m", "property": "orbital make-up of the electronic states", "method": {"name": "r²SCAN+rVV10, with Löwdin's projections of the states", "program": "our DFT code", "known_error": "In our tests on 61 crystals, our DFT code and VASP agreed within 0.05 eV on a centre and 1 point on a share nine times in ten, but another choice of orbitals often changes a share by 10 to 60% of itself, and typically moves a centre by 0.1 eV, or by 0.3 for an early metal's d and 0.7 for a metal's p."}, "notes": ["Our DFT code projects the states on free atoms' orbitals, made orthogonal by Löwdin's method, and our own script averages over energy, so counts and shares are approximate.", "A shell's centre is the mean energy of the middle 80% of its filled states, over all its element's atoms, and its marks are the means around their 10% and 90% points. Its count includes its share of the bonds, so a formally empty shell has one too.", "Energies are from the valence-band top, and states are counted down to −17 eV. A shell may have gaps between its marks, so its centre is a mean and needn't be a level. Weight in a distant band can pull a mark far out, and the centre too.", "The shares of the highest filled and the lowest empty state are means over any states that are degenerate with them. Those within 0.3 eV can differ, since a flatter band nearby can outweigh that state.", "The rest of the states lies in shells that aren't named, such as most elements' outer s, or in no orbital, as between the atoms.", "These states are calculated without spin–orbit coupling, which would split Sb 5p and Te 5p, and could mix or swap the make-up of the band edges.", "The remaining notes are on the crystal's structure and ground state.", "Without spin–orbit coupling, a narrow gap in r²SCAN+rVV10 of a compound of Sb, Te, Hg or Tl can be too wide as well as too narrow.", "With spin–orbit coupling a gap in r²SCAN+rVV10 is usually too narrow, so it needn't be nearer the real one than the gap without."], "structure": {"cell": {"a": 4.22, "c": 41.272}, "sites": [["Sb", "6c", 0, 0, 0.4215], ["Si", "3a", 0, 0, 0], ["Te", "6c", 0, 0, 0.13], ["Te", "6c", 0, 0, 0.2947]], "relaxed_in": "r²SCAN+rVV10", "starting_structure": "a calculated one from the Alexandria database"}, "values": {"filled_shells": {"Sb 5s": {"electrons_per_atom": 1.9, "centre_eV": -9.38, "lower_mark_eV": -12.9, "upper_mark_eV": -2.5}, "Sb 5p": {"electrons_per_atom": 2.8, "centre_eV": -4.29, "lower_mark_eV": null, "upper_mark_eV": -2.1}, "Si 3p": {"electrons_per_atom": 2.2, "centre_eV": null, "lower_mark_eV": null, "upper_mark_eV": -2.0}, "Te 5s": {"electrons_per_atom": 1.8, "centre_eV": -11.66, "lower_mark_eV": -13.1, "upper_mark_eV": -7.1}, "Te 5p": {"electrons_per_atom": 4.2, "centre_eV": -3.24, "lower_mark_eV": -6.8, "upper_mark_eV": -1.0}}, "shares_within_0.3_eV_of_the_valence_band_top_percent": {"Te 5p": 66, "Sb 5s": 10, "Sb 5p": 5, "Si 3p": 3, "Te 5s": 2, "the rest": 15}, "shares_within_0.3_eV_of_the_conduction_band_bottom_percent": {"Sb 5p": 43, "Te 5p": 25, "Si 3p": 23, "Te 5s": 4, "Sb 5s": 1, "the rest": 4}, "shares_of_the_highest_filled_state_percent": {"Te 5p": 69, "Sb 5s": 17, "the rest": 13}, "shares_of_the_lowest_empty_state_percent": {"Sb 5p": 49, "Si 3p": 26, "Te 5p": 11, "Te 5s": 10, "Sb 5s": 1, "the rest": 4}}, "ground_state": {"method": "r²SCAN+rVV10", "program": "our DFT code", "energy_above_hull_meV_per_atom": 110, "magnetic_order": "none"}, "notes_on_the_results": {"notes": ["Part of Si 3p lies far down, among the s bands, which pull its lower mark down to −11.3 eV, and can pull its centre too, which comes out at −4.44 eV, so neither is given as a value.", "Part of Sb 5p lies far down, among the s bands, which pull its lower mark down to −9.8 eV, so that isn't given as a value."]}, "run_times": {"this_property": ["Our DFT code, r²SCAN+rVV10 single point with density of states (7 atoms, 8×8×8 k-mesh, 15×15×15 k-mesh for the density of states): 25 s on 16 vCPUs (AMD EPYC)."]}}